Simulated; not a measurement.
{"formula": "YNiBN", "space_group": "P4/nmm", "property": "plasma frequency and Fermi velocity", "method": {"name": "r²SCAN", "program": "The DFT code and BoltzTraP2 26.3.1", "known_error": "In our tests on 28 metals, its plasma frequencies missed the measured ones by 13% in the median and were mostly too high, most of all in the magnets Fe and FeSn, at 1.7 and 2.6 times the measured."}, "notes": ["BoltzTraP2 interpolated the bands from 1365 irreducible k-points. The sums over the Fermi surface are at 300 K, without spin–orbit coupling. The plasma frequency is Drude's, unscreened. All electrons are taken to have one mean free path λ, which isn't calculated. Correlations that make electrons heavier are left out."], "values": {"plasma_frequency_eV": 4.28, "rms_fermi_velocity_1e5_m_per_s": 4.95, "resistivity_times_mean_free_path_1e-16_ohm_m2": 13.9, "lowest_plasma_frequency_eV": 4.23, "highest_plasma_frequency_eV": 4.37, "resistivity_times_mean_free_path_along_best_axis_1e-16_ohm_m2": 13.5, "resistivity_times_mean_free_path_along_worst_axis_1e-16_ohm_m2": 14.1}, "structure": {"origin_choice": 2, "cell": {"a": 3.472, "c": 7.531}, "sites": [["Y", "2c", 0.25, 0.25, 0.3314], ["Ni", "2a", 0.75, 0.25, 0], ["B", "2c", 0.25, 0.25, 0.8393], ["N", "2c", 0.25, 0.25, 0.6449]], "relaxed_in": "r²SCAN", "starting_structure": "a calculated one, made by putting other elements into a structure from the Materials Project or the Crystallography Open Database and relaxing it with the learned potential PET-OMat"}, "ground_state": {"method": "r²SCAN", "program": "dft", "energy_above_hull_meV_per_atom": 0, "magnetic_order": "none"}, "notes_on_the_results": {"notes": ["The plasma frequency is 4.23 eV in the ab plane and 4.37 along c, with a root mean square of 4.28. On their own k-mesh, these sums have 0.32 states per eV and atom at the Fermi level.", "The resistivity times λ is 14.1 × 10⁻¹⁶ Ω m² in the ab plane and 13.5 along c, with a harmonic mean of 13.9."]}, "run_times": {"this_property": ["r²SCAN single point with band energies, 2 runs (8 atoms, 486 k-points): 13 s (bands at 90 k-points) and 14 s (bands at 216 k-points) on 4 vCPUs (AMD EPYC).", "r²SCAN single point with band energies, 5 runs (8 atoms, 486 k-points): from 8 s (bands at 525 k-points) to 14 s (bands at 1,365 k-points) on 16 vCPUs (AMD EPYC), summing to 47 s.", "BoltzTraP2, band interpolation and Boltzmann transport, 4 runs (8 atoms, 5 bands): from 6 s (90 irreducible k-points) to 23 s (1,365 irreducible k-points) on 4 vCPUs (AMD EPYC), summing to 43 s.", "Together these used 17 vCPU-minutes."]}}